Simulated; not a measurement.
{"formula": "BiInS3", "space_group": "P2_1/m", "property": "surface energy and band edges", "of": {"face": "(1 0 1)", "termination": "S, with S at 0.80 Å and In at 0.98 Å beneath it as cut"}, "method": {"name": "r²SCAN+rVV10 on a slab, with HSE06 for the band edges that are marked so", "program": "dft", "known_error": "In our tests on ten faces, ionisation energies were on average 0.4 eV off in HSE06 and 0.8 in r²SCAN, and up to 1.1 and 1.7 too low (MgO), and seven faces' affinities 0.3 and 0.4 eV off on average, and up to 0.9 and 1.2; the surface energy is untested."}, "notes": ["The band edges are the crystal's own, and leave out the face's states in the gap.", "The cut breaks 8.6 In–S (2.71 Å) bonds per nm², for the two new faces together.", "The slab is bare and stoichiometric. A learned potential (PET-OMat) chose its cut and starting positions, from which r²SCAN+rVV10 relaxed it, with its middle held. A reconstruction may have been missed.", "The remaining notes are on the crystal's structure and ground state.", "Without spin–orbit coupling, the gap in r²SCAN+rVV10 of a compound of Pb, Bi or Po can be far wider than the real one, as it is in PbTe and Bi₂Te₃.", "With spin–orbit coupling a gap in r²SCAN+rVV10 is usually too narrow, so it needn't be nearer the real one than the gap without."], "caution": "The crystal's structure or ground state is in some doubt; see the notes after the results.", "values": {"surface_energy_J_per_m2": 0.39, "ionisation_energy_eV": 6.3, "electron_affinity_eV": 4.72, "ionisation_energy_hse06_eV": 6.54, "electron_affinity_hse06_eV": 4.58, "gap_at_face_eV": 1.41, "filled_surface_states_above_valence_top_eV": 0.17, "tensile_surface_stress_averaged_over_directions_N_per_m": -0.4, "outer_atoms_move_out_from_slab_middle_A": {"S": -0.04}}, "structure": {"cell": {"a": 6.535, "b": 3.887, "c": 9.791, "beta": 92.66}, "sites": [["Bi", "2e", 0.1092, 0.25, 0.3512], ["In", "2e", 0.7436, 0.25, 0.9946], ["S", "2e", 0.0713, 0.25, 0.851], ["S", "2e", 0.4269, 0.25, 0.1474], ["S", "2e", 0.748, 0.25, 0.4799]], "relaxed_in": "r²SCAN+rVV10", "starting_structure": "a calculated one from the Materials Project", "slab": {"atoms": 40, "thickness_A": 21.3, "surface_cell": {"a": 3.89, "b": 12.02, "gamma": 90.0}}}, "ground_state": {"method": "r²SCAN+rVV10", "program": "dft", "energy_above_hull_meV_per_atom": 29, "magnetic_order": "none"}, "notes_on_the_results": {"notes": ["The values leave out spin–orbit coupling, which takes the crystal's gap from 1.58 to 1.08 eV, and can move both band edges.", "The remaining notes are on the crystal's structure and ground state.", "The crystal lies 29 meV per atom above another structure of this formula, one built by analogy with a form of InSbS₃, in space group Pnma."]}, "run_times": {"this_property": ["The learned potential PET-OMat, first guess at the structure, which DFT may not use (10 atoms): 7 s on 4 vCPUs (Intel Xeon).", "The learned potential PET-OMat, screening and relaxations of candidate slabs, 3 runs (at most 128 atoms): from 42 s (1 face) to 3.2 min (15 faces) on 16 vCPUs, summing to 5.0 min.", "r²SCAN+rVV10 relaxation in a fixed cell (20 atoms, 10 k-points, cell with vacuum, 7 steps): 76 s on 4 vCPUs (Intel Xeon Platinum 8259CL).", "r²SCAN+rVV10 relaxation in a fixed cell (30 atoms, 10 k-points, cell with vacuum, 7 steps): 18 s on 16 vCPUs (AMD EPYC).", "r²SCAN+rVV10 single point, 4 runs: from 11 s (10 atoms, 60 k-points) to 64 s (30 atoms, 12 k-points, cell with vacuum) on 4 vCPUs (Intel Xeon), summing to 1.9 min.", "r²SCAN+rVV10 relaxation in a fixed cell, 4 runs (cell with vacuum): from 21 s (20 atoms, 15 k-points, 10 steps) to 31 s (30 atoms, 10 k-points, 7 steps) on 16 vCPUs (AMD EPYC), summing to 1.7 min.", "r²SCAN+rVV10 single point, 4 runs (cell with vacuum): from 13 s (20 atoms, 24 k-points) to 20 s (40 atoms, 12 k-points) on 16 vCPUs (AMD EPYC), summing to 66 s.", "r²SCAN+rVV10 single point, 4 runs: from 8 s (10 atoms, 72 k-points) to 20 s (30 atoms, 4 k-points, cell with vacuum) on 4 vCPUs (AMD EPYC), summing to 57 s.", "r²SCAN+rVV10 single point with band energies, 3 runs (cell with vacuum): from 26 s (30 atoms, 18 k-points, bands at 21 k-points) to 33 s (40 atoms, 12 k-points, bands at 21 k-points) on 16 vCPUs (AMD EPYC), summing to 90 s.", "r²SCAN+rVV10 single point with band energies (10 atoms, 36 k-points, bands at 1 k-point): 8 s on 4 vCPUs (AMD EPYC).", "HSE06 single point with band energies (10 atoms, 36 k-points, bands at 5 k-points): 11 s on 16 vCPUs (AMD EPYC).", "HSE06 single point, 3 runs (cell with vacuum): from 29 s (20 atoms, 8 k-points) to 41 s (30 atoms, 4 k-points) on 16 vCPUs (AMD EPYC), summing to 1.7 min.", "Together these used 3.4 vCPU-hours.", "These runs were for 3 cuts of its faces together."]}}